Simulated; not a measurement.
{"formula": "Li2PbGeS4", "space_group": "I-42m", "property": "the gap in a hybrid whose exact exchange follows the crystal's screening at every distance", "method": {"name": "a range-separated dielectric-dependent hybrid, starting from the crystal as relaxed in r²SCAN", "program": "dft", "run_in": "DD-RSH-CAM with spin–orbit coupling", "in_general": "DD-RSH-CAM (Chen et al., 2018, Phys. Rev. Materials 2, 073803) has full exact exchange at short range, and at long range a share 1/ε∞, by r²SCAN. Elements beyond Ni bring spin–orbit coupling, except beside some lanthanides. Zero-point motion is omitted. On 37 semiconductors without O or Cu, at measured cells, its mean error was 0.16 eV, and plain HSE06's 0.22. Many oxides' gaps are 0.5 to 1 eV too wide. The DFT code gives the permittivity, the screening and the levels. Our own scripts fit the range, and find the band edges, taking levels between the k-mesh's points from a like hybrid of shorter range."}, "notes": ["The DFT code calculated the crystal as relaxed in r²SCAN, with no atom moved, and made its orbitals self-consistent in the dielectric-dependent hybrid DD-RSH-CAM. Here its share of exact exchange falls from 100% at short range to 14.9% at long range, and the rest is PBE's. The share is half way down when two electrons are 0.40 Å apart."], "values": {"band_gap_by_DD-RSH-CAM_in_eV": 2.5, "excess_of_the_least_direct_gap_over_the_band_gap_by_DD-RSH-CAM_in_eV": 0.04, "electronic_permittivity_by_r²SCAN": 6.7, "inverse_range_of_the_screening_in_Å⁻¹": 1.2}, "structure": {"cell": {"a": 6.523, "c": 7.871}, "sites": [["Li", "4d", 0, 0.5, 0.25], ["Pb", "2a", 0, 0, 0], ["Ge", "2b", 0, 0, 0.5], ["S", "8i", 0.197, 0.197, 0.3388]], "relaxed_in": "r²SCAN", "starting_structure": "a measured one from the Crystallography Open Database"}, "notes_on_the_results": {"notes": ["The share at long range is the inverse of the electronic permittivity, which by perturbation theory in r²SCAN is 6.70, the mean of the principal values 6.68, 6.68 and 6.74.", "The inverse range, μ = 1.20 Å⁻¹, is fitted to the screening, as calculated at 682 wavevectors in the random-phase approximation on r²SCAN's bands.", "Band gap in DD-RSH-CAM, with spin–orbit coupling: 2.50 eV, indirect, from the zone-boundary point k = (0.5, 0, 0.5) to a point near k = (0.75, 0, 0). The least direct gap is 2.54 eV, at a point near k = (0.75, 0, 0). Without the coupling the band gap is 3.34 eV. Here k is in the reciprocal axes of the conventional cell."]}, "run_times": {"this_calculation": ["r²SCAN DFPT permittivity and Born charges with their ground state (8 atoms, 5×5×5 k-mesh, 6×6×6 k-mesh for the field's response in a reduced basis): 1.7 min on 16 vCPUs (AMD EPYC).", "RPA@r²SCAN dielectric matrix at one q-point with its ground state (8 atoms, 4 k-points, 699 empty bands, 150 eV screening cutoff): 11 s on 16 vCPUs (Intel Xeon).", "DD-RSH-CAM single point (8 atoms, 75 k-points): 22 s on 16 vCPUs (AMD EPYC).", "DD-RSH-CAM's screened stand-in single point with band energies (8 atoms, 75 k-points, bands at 9 k-points): 4.7 min on 16 vCPUs (Intel Xeon).", "DD-RSH-CAM+SOC single point (8 atoms, 75 k-points): 84 s on 16 vCPUs (AMD EPYC).", "DD-RSH-CAM's screened stand-in+SOC single point with band energies (8 atoms, 75 k-points, bands at 3 k-points): 2.5 min on 16 vCPUs (AMD EPYC).", "Together these used 2.9 vCPU-hours."]}}